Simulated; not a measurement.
{"step": "SiHI* → SiI* + H*", "face": "tetragonal WSi₂(112)", "about": "Part of a network of reactions for the thermal atomic layer deposition of WSi2 on itself. The slab was cut from the crystal at rev-vdW-DF2's lattice (a = 3.226, c = 7.858 Å), and is 8.4 Å thick, with its lowest 57% of atoms held and Si outermost. In rev-vdW-DF2 it had the lowest surface energy of 19 endings of 9 low-index faces that aren't polar, each in its smallest cell, at chemical potentials midway between those of the film's equilibria with its two neighbouring solids. In rev-vdW-DF2's tests of this slab with Cl, CO and an adatom, a finer k-mesh than the energies' moved an energy of adsorption by up to 0.005 eV (0.3%), a wider cell (where the site was the same) by 0.04 eV (2.4%), and more held layers by 0.09 eV (5.5%), where the percentages are of those energies' mean size. Its outer atoms shift off their symmetric places, in patterns that lie within 0.02 eV a cell of one another. The film is taken to be this form of the crystal, though it may grow in another, or be amorphous.", "method": "Plane-wave PAW DFT in our DFT code. rev-vdW-DF2 made the structures and vibrations, from starts that learned potentials proposed, and r²SCAN+rVV10, optB88-vdW and RPBE are single points on those structures. optB88-vdW is close kin to rev-vdW-DF2, so their agreement shows little, and RPBE has no dispersion, so it binds large fragments too weakly. A star marks what is adsorbed. Each fragment is alone in its cell on a clean face, where a film that grows is crowded and rough. Energies are electronic, with no zero-point energy unless they say so. The slab is W24Si60, with its lowest 48 atoms held, in a cell of 1.24 nm² by 25 Å, with a dipole correction. Its k-mesh is 2×2 shifted for structures and 3×3 for energies, which are extrapolated from a Gaussian smearing of 0.2 eV. Each energy had a search for lower electronic states. rev-vdW-DF2's also tested for a magnet, and the other methods have spin only where it found one. Wavenumbers are with the slab held still, so by the reduced mass the stretch of a bond to one of its atoms is too low, by up to about half where that atom is much the lighter. Reactants and products are each at their lowest found, and apart, from runs that aren't among those timed here. Atoms count as bonded within 1.22 times the sum of their covalent radii plus 0.1 Å, and hollows of different stacking aren't told apart.", "search": "The learned potential PET-MAD began 18 scans and 40 guesses with the bonds half made, and refined the lowest, which it also tried at 24 other places. Another learned potential climbed from 32 copies of the lowest tops. DFT tried 3 of the lowest paths, and a lower one may exist. Moves between sites and conformers are taken to be faster than the step. One calculator jumped between all these structures, which is the likely cause of any warning on its trajectory's energy.", "known_errors": ["Against 15 barriers of small molecules on Ru, Rh, Ir and NiAl, derived from measurements (three are those of functionals that match molecular beams, one of them RPBE), the mean absolute error was 0.41 eV (46% of the mean size) in rev-vdW-DF2, 0.50 (55%) in r²SCAN+rVV10, 0.35 (39%) in optB88-vdW and 0.16 (18%) in RPBE. On average rev-vdW-DF2 put the 7 from the gas 0.56 eV (77%) too low, the 5 splittings on the surface 0.29 eV (31%) too low and the 3 recombinations 0.28 eV (22%) too high. In rev-vdW-DF2, 29 differences between them of over 0.2 eV (0.87 on average) were 58% off, and 86% had the right sign. So rev-vdW-DF2 missed our pass mark (0.2 eV and 25%, with differences under 50% off and 85% right in sign). RPBE met it. Trends between faces are barely tested. No measured case had a halogen, a precursor or a large ligand, or was on Mo or a silicide.", "A random 162 steps were searched again on PET-MAD alone, about three times as hard and from another seed. In rev-vdW-DF2 its top was over 0.1 eV lower (about 14% of a typical barrier) in 24, and that much higher in 11. Only 10 of the lower ones were converged saddles that lead to the products, and those were at most 0.5 eV lower.", "As a test of the program alone, VASP made r²SCAN+rVV10 single points on the same structures for 1099 steps of smaller fragments without spin. Its barriers differed from our DFT code's by a mean 0.004 eV (0.6% of their mean size), and by at most 0.03."], "outcome": "The top is a saddle that was converged on DFT's forces, with a negative curvature along its mode. DFT relaxations from its two sides gave the structures before and after it. Those could stop at 0.05 eV/Å, so either may be a shelf and no true minimum.", "top_above_the_reactants_eV": {"rev-vdW-DF2": 0.56, "r²SCAN+rVV10": 0.65, "optB88-vdW": 0.61, "RPBE": 0.58, "range": "0.09 eV, 15% of their mean size (0.09 eV without RPBE)"}, "reaction_energy_eV": {"rev-vdW-DF2": -0.2, "r²SCAN+rVV10": -0.23, "optB88-vdW": -0.19, "RPBE": -0.27, "range": "0.08 eV, 36% of their mean size (0.04 eV without RPBE)", "signs": "agree"}, "rates": {"about": "By transition-state theory, at kT/h over the highest in free energy of the top and the two sides, with no tunnelling, diffusion or count of equivalent paths. Where two fragments meet, a constant is per site, and is to be multiplied by both coverages. The adsorbate's atoms vibrate harmonically on a rigid slab, with imaginary modes and those under 50 cm⁻¹ raised to that, which understates the entropy of what is loosely bound.", "°C": [200, 300, 400], "forward": {"rev-vdW-DF2_zero_point_change_to_the_top_eV": -0.05, "rev-vdW-DF2_prefactor_over_the_top_at_300_°C_per_s": "5.5e+12", "log10_rate_constant_per_s": {"rev-vdW-DF2": [7.3, 8.3, 9.0], "r²SCAN+rVV10": [6.4, 7.5, 8.3], "optB88-vdW": [6.8, 7.9, 8.6], "RPBE": [7.1, 8.1, 8.8], "range": [0.9, 0.8, 0.7], "range_without_RPBE": [0.9, 0.8, 0.7]}}, "backward": {"rev-vdW-DF2_zero_point_change_to_the_top_eV": -0.05, "rev-vdW-DF2_prefactor_over_the_top_at_300_°C_per_s": "7.8e+12", "log10_rate_constant_per_s": {"rev-vdW-DF2": [5.3, 6.6, 7.6], "r²SCAN+rVV10": [4.0, 5.6, 6.7], "optB88-vdW": [4.8, 6.3, 7.3], "RPBE": [4.2, 5.8, 6.9], "range": [1.3, 1.0, 0.9], "range_without_RPBE": [1.3, 1.0, 0.9]}}}, "in_rev-vdW-DF2": {"apart": {"SiHI*": "Si to 1 Si and 1 W", "H*": "H to 1 Si", "SiI*": "Si to 2 Si and 1 W"}, "along_the_path": {"before": {"eV_against_the_top_on_the_structures_mesh": -0.05, "parting_Si1–H2_Å": 1.71, "bonded": "Si to 2 Si and 1 W; H to 1 W"}, "top": {"eV_against_the_top_on_the_structures_mesh": 0.0, "parting_Si1–H2_Å": 2.01, "bonded": "Si to 2 Si and 1 W; H to 1 W"}, "after": {"eV_against_the_top_on_the_structures_mesh": -0.11, "parting_Si1–H2_Å": 2.56, "bonded": "Si to 2 Si and 1 W; H to 1 Si and 1 W"}}, "at_the_top": {"bonds_to_the_slab_Å": {"Si1–Si(s)": [2.27, 2.3], "Si1–W(s)": [2.58], "H2–W(s)": [1.78]}, "own_bonds_Å": {"Si1–I3": 2.48}, "bader_charge_e": -0.31, "bader_charges_e": {"Si1": 0.42, "H2": -0.31, "I3": -0.43}, "work_function_eV": {"clean": 4.63, "with_it": 4.64}, "d_band_centre_of_the_bonded_atoms_when_clean_eV": -0.31, "largest_move_of_a_slab_atom_Å": 0.55, "wavenumbers_cm-1": "402i 25 27 103 213 349 428 628 1677", "structure_Å": "Si1 0.00 0.00 1.07; H2 0.33 -1.90 0.50; I3 -1.27 -0.54 3.13; W(s) -0.13 -1.35 -1.13; Si(s) -1.12 1.23 -0.47; Si(s) 2.13 0.16 0.22"}}, "run_times": ["a search for a fragment's poses with the learned potential PET-MAD (87 atoms): 123 s on 16 vCPUs (AMD EPYC).", "a search for a step's saddles with the learned potential PET-MAD (87 atoms): 851 s on 16 vCPUs (AMD EPYC).", "rev-vdW-DF2 search for a saddle and its ends in our DFT code, with the learned potential PET-MAD choosing the steps (87 atoms): 441 s on 16 vCPUs (AMD EPYC).", "rev-vdW-DF2 relaxation of a slab in our DFT code (84 atoms): 26 s on 16 vCPUs (AMD EPYC).", "rev-vdW-DF2 single point on a slab in our DFT code, with a search for lower electronic states, 3 runs (84 to 87 atoms): 16 to 249 s each on 16 vCPUs (AMD EPYC).", "r²SCAN+rVV10 single point on a slab in our DFT code, with a search for lower electronic states, 2 runs (84 to 87 atoms): 82 to 109 s each on 16 vCPUs (AMD EPYC).", "optB88-vdW single point on a slab in our DFT code, with a search for lower electronic states, 2 runs (84 to 87 atoms): 29 to 44 s each on 16 vCPUs (AMD EPYC).", "RPBE single point on a slab in our DFT code, with a search for lower electronic states, 2 runs (84 to 87 atoms): 19 to 69 s each on 16 vCPUs (AMD EPYC, Intel Xeon).", "searches for saddles and their ends with a learned potential, and not DFT (87 atoms): 20 s on one shared H100.", "rev-vdW-DF2 force constants of an adsorbate by finite differences in our DFT code (87 atoms): 237 s on 16 vCPUs (AMD EPYC)."]}